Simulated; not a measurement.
{"formula": "NbS4", "space_group": "C2/c", "property": "self-trapping of a carrier as a small polaron", "of": {"carrier": "electron"}, "method": {"name": "r²SCAN+rVV10 supercell at one k-point, searched from several distortions in PBEsol, with the carrier's self-interaction avoided by taking its energy from an orbital of the distorted, neutral cell and its forces from a run with a twentieth of it, and corrected for the cell's size", "program": "VASP 6.6.1, with our DFT code for the permittivities, and pydefect 0.10.1 for the correction", "known_error": "In 34 cases in oxides and halides, of which only three were free holes, it agreed with measurement on whether a carrier traps itself."}, "caution": "The crystal's structure or ground state is in some doubt; see the notes after the results.", "structure": {"cell": {"a": 13.261, "b": 10.491, "c": 7.012, "beta": 112.78}, "sites": [["Nb", "8f", 0.133, 0.2516, 0.3828], ["S", "8f", 0.0114, 0.1539, 0.019], ["S", "8f", 0.03, 0.3488, 0.0361], ["S", "8f", 0.2265, 0.3099, 0.7564], ["S", "8f", 0.2474, 0.4407, 0.5558]], "relaxed_in": "r²SCAN+rVV10", "starting_structure": "a guess, made by putting other elements into another crystal's structure, and relaxing or resizing it with learned potentials"}, "values": {"trapping_energy_eV": null}, "ground_state": {"method": "r²SCAN+rVV10", "program": "our DFT code", "energy_above_hull_meV_per_atom": 16, "magnetic_order": "none"}, "notes_on_the_results": {"notes": ["The supercell has 60 atoms, and its images lie 10.5 Å apart. In that cell, at one mean-value k-point, away from Γ, VASP relaxed three starting distortions with PBEsol, and then with r²SCAN+rVV10 the two lowest that stayed localised. In r²SCAN+rVV10, at that k-point, the undistorted cell's lowest empty orbital is 52% on S and 48% on Nb, counting only what lies within spheres about the atoms, which would miss much of it if it is s-like. The electron's level is the energy of the lowest empty orbital of the distorted, neutral cell.", "Self-trapping energy: not settled, since from one starting structure its level reached the other band edge, which a semilocal gap puts too near, and the method can't follow it there. Another starting structure left the electron on a bonded pair of S that were 2.05 Å apart, where it gains 0.22 eV over a free one at the conduction-band bottom, so by this method the trapping energy is at least that.", "In that state its level lies 0.91 eV below the conduction-band bottom. These numbers, and the structure below, are only for information and may be wrong.", "The carrier is shared by two S that were already bonded, and hold 33% of its orbital each. Their bond lengthens from 2.05 to 2.41 Å. The first S's 2 bonds to Nb, of 2.50 to 2.65 Å, shorten by between 0.02 and 0.06 Å.", "These energies already include pydefect's correction for the cell's small size, mostly for the ions' polarisation beyond it. It lowers the electron's energy by 0.01 eV and deepens its level by 0.02 eV, but those parts depend on the supercell. The correction uses a high-frequency permittivity of 5.1 to 10.8 by axis, and a static permittivity of 5.1 to 11.8 by axis.", "The remaining notes are on the crystal's structure and ground state.", "Learned potentials relaxed some other structures of this formula and put them higher, and DFT didn't calculate them, so one may still be lower.", "At its size, the gap in r²SCAN+rVV10 is typically 20 to 40% too narrow, by our tests, and can be under half the real one."]}, "run_times": {"this_property": ["Our DFT code, r²SCAN single point (20 atoms, 24 k-points): 9 s on 4 vCPUs (AMD EPYC).", "Our DFT code, r²SCAN single point (20 atoms, 96 k-points): 10 s on 16 vCPUs (AMD EPYC).", "Our DFT code, r²SCAN single point with band energies, 2 runs (20 atoms, 24 k-points): 12 s (bands at 68 k-points) and 13 s (bands at 54 k-points) on 16 vCPUs (AMD EPYC).", "Our DFT code, r²SCAN single point with band energies (20 atoms, 24 k-points, bands at 15 k-points): 16 s on 4 vCPUs (AMD EPYC).", "Our DFT code, r²SCAN DFPT Γ-point phonons, permittivity and Born charges with their ground state (20 atoms, 60 k-points, further k-points of its own for the field's response): 2.2 min on 16 vCPUs (AMD EPYC).", "pydefect, finite-size charge corrections, 5 runs: 4 to 8 s each on 4 vCPUs, summing to 28 s."]}}